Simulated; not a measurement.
{"formula": "Mg2HgCdSe4", "space_group": "I-42m", "property": "self-trapping of a carrier as a small polaron", "of": {"carrier": "hole"}, "method": {"name": "r²SCAN+rVV10 supercell at one k-point, searched from several distortions in PBEsol, with the carrier's self-interaction avoided by taking its energy from an orbital of the distorted, neutral cell and its forces from a run with a twentieth of it, and corrected for the cell's size", "program": "VASP 6.6.1, with our DFT code for the permittivities, and pydefect 0.10.1 for the correction", "known_error": "In 34 cases in oxides and halides, of which only three were free holes, it agreed with measurement on whether a carrier traps itself."}, "notes": ["A starting distortion around a single atom was calculated for Se, and for no other element.", "The values leave out spin–orbit coupling.", "The remaining notes are on the crystal's structure and ground state.", "The gap in r²SCAN+rVV10 is typically 20 to 30% too narrow, by our tests.", "With spin–orbit coupling a gap in r²SCAN+rVV10 is usually too narrow, so it needn't be nearer the real one than the gap without."], "structure": {"cell": {"a": 6.047, "c": 11.946}, "sites": [["Mg", "4d", 0, 0.5, 0.25], ["Hg", "2a", 0, 0, 0], ["Cd", "2b", 0, 0, 0.5], ["Se", "8i", 0.2481, 0.2481, 0.3686]], "relaxed_in": "r²SCAN+rVV10", "starting_structure": "a calculated one from the Alexandria database"}, "values": {"trapping_energy_eV": 0.0}, "ground_state": {"method": "r²SCAN+rVV10", "program": "our DFT code", "energy_above_hull_meV_per_atom": 26, "magnetic_order": "none"}, "notes_on_the_results": {"notes": ["The supercell has 48 atoms, and its images lie 11.3 Å apart. In that cell, at one mean-value k-point, away from Γ, VASP relaxed three starting distortions with PBEsol, and then with r²SCAN+rVV10 the lowest that stayed localised and the likeliest that didn't. In r²SCAN+rVV10, at that k-point, the undistorted cell's highest filled orbital is 81% on Se, 10% on Hg and 6% on Cd, counting only what lies within spheres about the atoms. The hole's level is the energy of the highest filled orbital of the distorted, neutral cell.", "A localised hole is only metastable, and costs 0.16 eV more than a free one at the valence-band top. So the trapping energy is given as 0. Its level lies 0.63 eV above that edge, and the distortion costs 0.79 eV.", "65% of its orbital is on one Se, with 6% on another Se nearby. The first Se's 2 bonds to Mg, of 2.56 Å, lengthen by 0.03 Å, its bond to Cd, of 2.65 Å, lengthens by 0.04 Å, and its bond to Hg, of 2.67 Å, lengthens by 0.88 Å. The Se moves 0.38 Å relative to those neighbours.", "These energies already include pydefect's correction for the cell's small size, mostly for the ions' polarisation beyond it. It lowers the hole's energy by 0.16 eV and deepens its level by 0.30 eV, but those parts depend on the supercell, and only the totals belong to the crystal. The correction uses a high-frequency permittivity of 5.7 to 5.9 by axis, and a static permittivity of 9.5 to 10.3 by axis."]}, "run_times": {"this_property": ["Our DFT code, r²SCAN single point, 2 runs (8 atoms): 9 s (75 k-points) and 14 s (200 k-points) on 4 vCPUs (AMD EPYC).", "Our DFT code, r²SCAN single point with band energies, 2 runs (8 atoms, 75 k-points): 8 s (bands at 3 k-points) and 26 s (bands at 49 k-points) on 4 vCPUs (AMD EPYC).", "Our DFT code, r²SCAN DFPT Γ-point phonons, permittivity and Born charges with their ground state (8 atoms, 75 k-points, 7×7×7 k-mesh for the density and further k-points of its own for the field's response): 2.9 min on 4 vCPUs (Intel Xeon Platinum 8488C).", "pydefect, finite-size charge corrections, 3 runs: 3 s each on 4 vCPUs (AMD EPYC), summing to 9 s."]}}